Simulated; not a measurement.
{"formula": "Ca3Ti5O12", "space_group": "C2/c", "property": "magnetic ground state among collinear orders", "method": {"name": "r²SCAN+U (U = 1.4 eV on Ti)", "program": "dft", "known_error": "On oxides and halides with a U in our tests, it told rightly whether a magnet has a net moment or is an antiferromagnet in 158 of 184, missed measured ordered moments by 0.3 μB on average, and gave an order to 10 of 11 that really have none. Its competing phases and elements may have used any of our builds. Put on one zero, their energies agreed within 0.13 meV per atom in nine of ten, but about one magnetic run in fifty ended in another state."}, "notes": ["The moments are spins alone, and a site's is that within a sphere whose radius is about 0.4 of its atom's shortest bond.", "A label such as Ti4 counts that element's sites, in the structure's order.", "The crystal's structure is within 0.1 Å of space group R-3c.", "A U can give moments to a compound with one d electron that really has none, as it does the metal SrVO₃, and VO₂, whose ions really pair.", "With a U, an order of the d orbitals can distort a crystal far more than it really does."], "caution": "Some of these results are doubtful; see the notes after them.", "structure": {"cell": {"a": 12.593, "b": 17.816, "c": 10.891, "beta": 125.3}, "sites": [["Ca", "4e", 0, 0.1244, 0.25], ["Ca", "4e", 0, 0.6251, 0.25], ["Ca", "8f", 0.0616, 0.1871, 0.6249], ["Ca", "8f", 0.1871, 0.437, 0.3758], ["Ti", "4a", 0, 0, 0], ["Ti", "4b", 0, 0.5, 0], ["Ti", "4c", 0.25, 0.25, 0], ["Ti", "4d", 0.25, 0.25, 0.5], ["Ti", "8f", 0.0621, 0.3118, 0.1254], ["Ti", "8f", 0.1888, 0.0624, 0.8743], ["Ti", "8f", 0.249, 0.1247, 0.2474], ["O", "8f", 0.0079, 0.4067, 0.1208], ["O", "8f", 0.0541, 0.2384, 0.4145], ["O", "8f", 0.08, 0.0992, 0.097], ["O", "8f", 0.086, 0.293, 0.9789], ["O", "8f", 0.1112, 0.0098, 0.4146], ["O", "8f", 0.1356, 0.4494, 0.7075], ["O", "8f", 0.1375, 0.1568, 0.8807], ["O", "8f", 0.1378, 0.4591, 0.9804], ["O", "8f", 0.1469, 0.0608, 0.6846], ["O", "8f", 0.1834, 0.2989, 0.8015], ["O", "8f", 0.2109, 0.3079, 0.3202], ["O", "8f", 0.233, 0.1473, 0.3976]], "relaxed_in": "r²SCAN+U (U = 1.4 eV on Ti)", "starting_structure": "a calculated one from the Alexandria database"}, "values": {"magnetic_order": "antiferromagnetic", "kind_of_order_is_decided_in_this_method": false, "net_moment_μB_per_formula_unit": 0.0, "site_moments_μB": {"Ti4": [0.68, -0.68], "Ti2": [0.68, -0.68], "Ti3": [0.69, -0.69], "Ti1": [0.68, -0.68]}, "list_of_orders": [{"order": "the ground state's order (spins opposed in none of the Ti3–Ti4 pairs at 5.45 Å, all of the Ti2–Ti2 pairs at 5.45 Å and all of the Ti1–Ti2 pairs at 5.45 Å)", "energy_meV_per_magnetic_atom": -1.0}, {"order": "spins opposed in half of the Ti3–Ti4 pairs at 5.45 Å, all of the Ti2–Ti2 pairs at 5.45 Å and all of the Ti1–Ti2 pairs at 5.45 Å", "energy_meV_per_magnetic_atom": -1.0}, {"order": "spins opposed in all of the Ti3–Ti4 pairs at 5.45 Å, all of the Ti2–Ti2 pairs at 5.45 Å and all of the Ti1–Ti2 pairs at 5.45 Å", "energy_meV_per_magnetic_atom": -0.9}, {"order": "parallel spins", "energy_meV_per_magnetic_atom": 0}]}, "ground_state": {"method": "r²SCAN+U", "program": "dft", "energy_above_hull_meV_per_atom": 9}, "notes_on_the_results": {"notes": ["By their coarse meshes of k-points, the list's energies can be several meV off.", "The crystal's relaxation began in space group Ia-3d with 80 atoms in the primitive cell, and didn't keep that symmetry.", "The magnetic order is undecided, since the lowest states are too close to rank with confidence. One of them has a net moment of 0.5 μB per formula unit, and the values are for another. Spins are opposed in all of the Ti1–Ti1 pairs at 5.45 Å and in all of the Ti2–Ti2 pairs at 5.45 Å.", "This is the lowest state found from 61 collinear starts. The list's distances and energies, per magnetic atom, are from rougher runs with fewer k-points, on the structure relaxed from parallel spins. With the two compared states relaxed and with the full k-points, this state lies 1.1 meV per magnetic atom below parallel spins. In the rougher runs, an opposed order at −0.2 meV per magnetic atom has a gap in r²SCAN+U that is 0.20 eV wider than parallel spins'. The list leaves out further states, from −0.9 up. The atoms that count as magnetic here are 2/5 of the Ti.", "The electrons with a U may settle in several states, and this is the lowest that a search found in this cell. The orbitals with a U have less symmetry than the starting structure, and the atoms were free to follow. A run that starts from free atoms' orbitals, with high parallel spins, ends instead in a metal. That lies 26 meV per atom above the lowest state that a search of the orbitals finds, with both on a starting guess that a learned potential had relaxed and DFT hadn't."]}}